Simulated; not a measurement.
{"formula": "Cu15Al4Si", "space_group": "P4/mmm", "property": "electric field gradients and quadrupole couplings", "method": {"name": "r²SCAN", "program": "dft", "known_error": "In our tests on 74 crystals, 83 quadrupole couplings of various elements lay typically 10% from the measured ones, and within 25% four times in five, though small ones can be far off."}, "notes": ["The gradients are for atoms at rest. Vzz is the tensor's principal value of largest size. A coupling is the size of eQVzz/h, for the isotope's tabulated quadrupole moment Q (Stone, IAEA, INDC(NDS)-0833, 2021). A site's number counts its element's sites in the structure's order."], "caution": "Some of these results are doubtful; see the notes after them.", "values": {"sites": {"Cu1": {"Vzz_1e21_V_per_m2": -2.47, "asymmetry": 0.0, "Vzz_axis": "along c", "isotope": "63Cu", "quadrupole_coupling_size_MHz": 13.1, "highest_NQR_line_MHz": 6.57}, "Cu2": {"Vzz_1e21_V_per_m2": -2.39, "asymmetry": 0.08, "Vzz_axis": "at right angles to c", "isotope": "63Cu", "quadrupole_coupling_size_MHz": 12.7, "highest_NQR_line_MHz": 6.35}, "Cu3": {"Vzz_1e21_V_per_m2": -2.66, "asymmetry": 0.0, "Vzz_axis": "along c", "isotope": "63Cu", "quadrupole_coupling_size_MHz": 14.2, "highest_NQR_line_MHz": 7.08}, "Cu4": {"Vzz_1e21_V_per_m2": -2.53, "asymmetry": 0.0, "Vzz_axis": "along c", "isotope": "63Cu", "quadrupole_coupling_size_MHz": 13.4, "highest_NQR_line_MHz": 6.72}, "Cu5": {"Vzz_1e21_V_per_m2": -2.98, "asymmetry": 0.03, "Vzz_axis": "at right angles to c", "isotope": "63Cu", "quadrupole_coupling_size_MHz": 15.8, "highest_NQR_line_MHz": 7.92}, "Cu6": {"Vzz_1e21_V_per_m2": -2.35, "asymmetry": 0.11, "Vzz_axis": "at right angles to c", "isotope": "63Cu", "quadrupole_coupling_size_MHz": 12.5, "highest_NQR_line_MHz": 6.26}, "Al1": {"Vzz_1e21_V_per_m2": null}, "Al2": {"Vzz_1e21_V_per_m2": -0.06, "asymmetry": 0.0, "isotope": "27Al", "quadrupole_coupling_size_MHz": 0.223, "highest_NQR_line_MHz": 0.067}, "Si": {"Vzz_1e21_V_per_m2": null}}}, "structure": {"cell": {"a": 3.633, "c": 18.161}, "sites": [["Cu", "1a", 0, 0, 0], ["Cu", "2e", 0, 0.5, 0.5], ["Cu", "2g", 0, 0, 0.1975], ["Cu", "2g", 0, 0, 0.3993], ["Cu", "4i", 0, 0.5, 0.0966], ["Cu", "4i", 0, 0.5, 0.2986], ["Al", "2h", 0.5, 0.5, 0.1983], ["Al", "2h", 0.5, 0.5, 0.3995], ["Si", "1c", 0.5, 0.5, 0]], "relaxed_in": "r²SCAN", "starting_structure": "a calculated one from the Alexandria database"}, "ground_state": {"method": "r²SCAN", "program": "dft", "energy_above_hull_meV_per_atom": 14, "magnetic_order": "none"}, "notes_on_the_results": {"notes": ["In 10²¹ V/m², Vzz comes out as +0.12 (asymmetry 0.00) at Al1 and +0.13 (asymmetry 0.00) at Si. That isn't given as a value, since it changes much with the k-points.", "At Cu1, a coarser mesh of k-points changes the gradient by 11%.", "At Cu4, a coarser mesh of k-points changes the gradient by 6%.", "At Cu5, a coarser mesh of k-points changes the gradient by 6%.", "By Löwdin's projections, Cu3's d orbitals hold 9.75 electrons, and dxy + dx²−y² − (dxz + dyz)/2 − dz² is −0.04, with z along the axis of Vzz; Cu4's d orbitals hold 9.75 electrons, and dxy + dx²−y² − (dxz + dyz)/2 − dz² is −0.04, with z along the axis of Vzz; Cu5's d orbitals hold 9.74 electrons, and dxy + dx²−y² − (dxz + dyz)/2 − dz² is −0.05, with z along the axis of Vzz. These counts move charge from anions to cations, so they compare only between sites with like neighbours, and to about 0.03 electron. A positive imbalance makes Vzz more positive, but uneven p orbitals, which aren't counted, often outweigh it.", "At Al2, a coarser mesh of k-points may change the gradient by up to a quarter, or by 0.04 × 10²¹ V/m² where it is small."]}, "run_times": {"this_property": ["r²SCAN single point with electric field gradients, 2 runs (20 atoms): 18 s (392 k-points) and 35 s (784 k-points) on 16 vCPUs (AMD EPYC).", "r²SCAN single point (20 atoms, 900 k-points): 41 s on 16 vCPUs (AMD EPYC).", "Together these used 25 vCPU-minutes."]}}